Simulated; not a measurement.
{"formula": "Li2PbPaBr8", "space_group": "P-1", "property": "Bader charges", "method": {"name": "r²SCAN+rVV10, with Bader's analysis of the density", "program": "our DFT code", "known_error": "In our tests on over 100 crystals, our DFT code's and VASP's mean charges of an element differed by 0.01 e in the median, and by about 0.3 e at most, in perchlorates, where our DFT code's match a calculation with all the electrons."}, "notes": ["Sites are numbered by element in the order of the structure's list, and are given only where an element's atoms differ by 0.05 e or more.", "A Bader charge is not an oxidation state: in a salt it's usually smaller, and in an alloy it also counts how the atoms share the space.", "Our own script averages the atoms' charges, and gives any maximum of the density on a bond between two like atoms of a non-metal or metalloid to those atoms.", "The values leave out spin–orbit coupling.", "The remaining notes are on the crystal's structure and ground state.", "Few compounds of Pa have been made, so a missing competing phase is likelier than usual.", "A partly filled 5f shell has several states in r²SCAN, and a calculation can end in one that is up to 0.1 eV per atom above the lowest, with another gap and another ranking of the magnetic orders.", "r²SCAN puts the filled 5f levels of protactinium too high and the empty ones too low, so the real gap may be much wider than r²SCAN's, as it was by 1.5 to 2 eV in our tests of three dioxides.", "With spin–orbit coupling a gap in r²SCAN+rVV10 is usually too narrow, so it needn't be nearer the real one than the gap without.", "r²SCAN+rVV10 can choose the wrong magnetic order, or give one to a crystal that really has none."], "caution": "The crystal's structure or ground state is in some doubt; see the notes after the results.", "structure": {"cell": {"a": 6.79, "b": 6.917, "c": 8.763, "alpha": 71.98, "beta": 89.99, "gamma": 78.55}, "sites": [["Li", "2i", 0.4607, 0.3515, 0.1748], ["Pb", "1a", 0, 0, 0], ["Pa", "1b", 0, 0, 0.5], ["Br", "2i", 0.1236, 0.2375, 0.6741], ["Br", "2i", 0.0976, 0.2683, 0.2013], ["Br", "2i", 0.3823, 0.7514, 0.5428], ["Br", "2i", 0.4137, 0.738, 0.0666]], "relaxed_in": "r²SCAN+rVV10", "starting_structure": "a calculated one from the Alexandria database"}, "values": {"mean_charges_e": {"Li": 0.9, "Pb": 1.22, "Pa": 2.32, "Br": -0.67}, "charges_of_unlike_sites_e": {"Br1": -0.58, "Br2": -0.66, "Br3": -0.66, "Br4": -0.77}, "mean_basin_volumes_Å3": {"Li": 4.0, "Pb": 25.4, "Pa": 20.8, "Br": 40.9}}, "ground_state": {"method": "r²SCAN+rVV10", "program": "our DFT code", "energy_above_hull_meV_per_atom": 44, "magnetic_order": "ferromagnetic", "kind_of_order_is_decided_in_this_method": false}, "notes_on_the_results": {"notes": ["The remaining notes are on the crystal's structure and ground state.", "The ground state's moments on protactinium are the spins alone, without the orbital moments that spin–orbit coupling brings. The real moments on protactinium, and their order, may be quite different, or they may vanish.", "The magnetic order is undecided, since the lowest states are too close to rank with confidence."]}, "run_times": {"this_property": ["Our DFT code, r²SCAN+rVV10 single point with Bader charges (12 atoms, 120 k-points, spin-polarised): 75 s on 16 vCPUs (Intel Xeon)."]}}